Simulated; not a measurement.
{"material": "amorphous SiO₂/largely crystalline HfO₂ with an oxide layer of 50% Mg and 50% W, at 3.6×10¹⁴ cations/cm²", "family": "thinner and thicker dipole layers between amorphous silica and largely crystalline hafnia", "design": {"dopant": "Mg", "codopant": "W", "share": 50, "cations": 4}, "added_cations_1e14_per_cm2": {"Mg": 1.81, "W": 1.81}, "method": "Learned potentials made this structure. NEP89 quenched the two films, and PET-MAD relaxed them, and then, with every mass set to 25 u, melted the middle of the stack at 5000 K, held it at 3200 K for 4.5 ps, cooled it to 1400 K in 9 ps and then to 100 K, and relaxed it. r²SCAN at 500 eV (PAW, Γ point, dipole correction) then relaxed it for up to 12 steps, towards 0.12 eV/Å. Atoms tagged 0 stayed where the potentials put them, and those tagged 2 moved as one body. The undoped stacks' and crystalline oxides' values were calculated beforehand in the DFT code, with the same PAW files. A threshold shift is the vacuum step of a blank, which is the same stack with a layer of HfO₂, less this stack's. The blank's layer has as many cations as this one. What HSE06 adds to the blank is taken from a blank with eight. No cell was tested for whether bonds still join the silica to the hafnia.", "check_against_measurements": "At this dose the method failed its check. With La, Al and Y, mean shifts from the blank were 0.165 V off, where predicting no shift gives 0.166, though the three came out in the measured order. From the stack with no layer, which wasn't the check's zero, they were 0.05 V off. The measured values were interpolated or scaled from other doses, and the other elements and quantities are unchecked at this one. Measured with Mg alone, in other stacks: −0.2 V (Ritzenthaler et al., ICICDT 2015) and −0.5 V (Sato et al., VLSI Symposium 2008), both at unknown doses. No measured shift was compared for W.", "limits": "There is no silicon channel, gate metal or fixed charge, and the layer was put at the interface by hand. The potentials have no explicit long-range electrostatics. PET-MAD's energies favour large dipoles more than r²SCAN's do, so it probably exaggerates differences between layers. The slab's free faces can set its gap. The melt's height is fixed by an assumed volume for each oxide, which the added thickness mostly repeats.", "note": "This is one small glass. Its step scatters from glass to glass by 0.6 to 1.2 V, depending on the layer, so only the mean of many is a prediction. A state's shares are as the DFT code divides it among the atoms, and another division would give other shares.", "zero_of_the_shifts": "The blank only adds HfO₂ to HfO₂, which should shift nothing, yet its vacuum step lies 0.21 ± 0.05 V from that of the stack with no layer, for an unknown cause. So the zero of these shifts is unsure by about that much, and those from the blank were mostly more negative than the measured ones.", "threshold_shift_of_all_cells_V": {"mean": -0.209, "standard_error": 0.069, "cells": 128, "mean_from_the_stack_with_no_layer": 0.004}, "r2SCAN": {"vacuum_step_hafnia_less_silica_eV": -0.893, "slab_gap_eV": 3.732, "highest_filled_state_shares": {"O": 0.96, "Si": 0.0, "Hf": 0.04, "W": 0.0, "Mg": 0.0}, "lowest_empty_state_shares": {"O": 0.42, "Si": 0.0, "Hf": 0.08, "W": 0.49, "Mg": 0.0}, "threshold_shift_V": 0.085, "largest_force_left_eV_per_angstrom": 0.132, "dopants": {"Mg": {"effective_coordination_number": 4.04, "oxygen_bond_angstrom": 2.002, "share_of_its_oxygens_on_Si": 0.75, "share_of_its_oxygens_on_Hf": 0.5}, "W": {"effective_coordination_number": 4.47, "oxygen_bond_angstrom": 1.835, "share_of_its_oxygens_on_Si": 0.1, "share_of_its_oxygens_on_Hf": 0.7}}, "Si_O_Si_bridges": 45, "oxygens_on_one_Si": 6, "O_O_bonds": 0}, "HSE06_on_that_structure": {"vacuum_step_hafnia_less_silica_eV": -0.987, "slab_gap_eV": 4.864}, "structure_from_the_learned_potentials": {"cell_angstrom": [10.5, 10.5, 28.0], "elements": "O Si Si O O Si Si O O Si O O Si O O O O O Si O O O O O O O O O Si O O Si O O O Si Si O O O Si O O O Si O O Si O O Si Si Si O Si O O O O Si O O Si Si Si O Si Si O O O O Hf Hf O Hf Hf O O O Hf Hf O O O O O O O O O O Hf O O O Hf Hf Hf O O O O O O Hf O Hf O O O O O O O O O Hf Hf Hf O O O Hf O O O Hf O O Hf Hf Hf O O Hf O O Hf O O Hf O Hf O W O O Mg O O O O O Mg W", "tags": "100010111110100100110000101010101110111100001000010111000110101000100110121112112212122212122221121221112221121211222221211111121211212222111122111111111111", "positions_angstrom": [[10.302, 0.028, 10.093], [2.773, 7.508, 6.097], [5.548, 6.995, 6.901], [3.584, 1.217, 7.842], [3.093, 0.475, 10.432], [3.217, 6.475, 8.607], [10.398, 4.868, 10.561], [2.974, 2.527, 11.96], [5.045, 9.864, 9.131], [6.297, 9.548, 10.184], [8.207, 2.468, 9.332], [2.497, 7.604, 7.696], [2.766, 0.918, 11.976], [8.548, 8.969, 5.939], [0.393, 4.509, 6.676], [10.192, 8.792, 12.074], [6.854, 7.806, 7.413], [10.115, 5.268, 9.038], [4.196, 0.72, 9.257], [6.692, 8.036, 10.427], [9.142, 8.653, 8.509], [6.147, 5.694, 6.139], [2.276, 0.732, 5.71], [8.913, 0.657, 7.476], [1.207, 3.917, 10.582], [10.33, 0.14, 5.332], [1.275, 0.434, 12.291], [8.212, 4.478, 7.383], [10.353, 10.374, 11.737], [4.796, 1.503, 5.56], [9.129, 4.074, 11.182], [2.027, 4.667, 6.629], [3.179, 6.746, 10.177], [9.224, 0.585, 12.633], [5.172, 1.942, 9.867], [0.05, 9.358, 8.93], [5.277, 3.565, 9.534], [3.589, 8.645, 14.784], [5.861, 10.08, 11.676], [2.048, 7.712, 12.191], [6.69, 4.342, 6.84], [7.545, 0.778, 5.216], [4.416, 7.71, 5.945], [2.776, 3.269, 6.22], [8.09, 1.523, 13.294], [5.593, 3.934, 7.982], [2.401, 5.958, 5.661], [9.656, 5.201, 7.491], [9.346, 6.672, 6.88], [7.418, 2.223, 11.925], [8.824, 0.057, 5.944], [2.696, 3.911, 11.213], [0.657, 7.72, 11.346], [0.848, 8.222, 9.805], [1.202, 10.078, 6.037], [2.55, 5.073, 8.117], [4.798, 6.534, 8.261], [0.062, 6.223, 11.404], [3.872, 4.103, 10.088], [6.364, 1.635, 5.973], [6.516, 4.108, 10.435], [6.475, 1.238, 7.555], [7.853, 3.233, 10.718], [3.366, 1.736, 6.326], [7.773, 1.135, 8.538], [0.888, 9.844, 7.627], [3.222, 6.666, 11.79], [8.456, 7.984, 7.205], [6.737, 3.186, 5.728], [2.82, 5.157, 12.208], [7.488, 0.02, 9.639], [1.851, 8.677, 5.444], [4.425, 3.349, 18.689], [4.6, 2.199, 22.358], [9.838, 4.651, 19.082], [8.133, 3.282, 18.664], [1.089, 8.736, 18.541], [2.848, 1.051, 22.783], [0.068, 1.733, 15.809], [10.059, 2.034, 18.753], [2.846, 10.116, 21.255], [6.352, 10.115, 21.254], [5.387, 3.218, 13.538], [4.599, 3.452, 20.777], [5.108, 10.021, 16.609], [6.351, 8.742, 22.724], [9.849, 8.741, 22.735], [8.11, 8.704, 20.772], [5.319, 2.246, 16.022], [2.847, 6.303, 22.784], [6.291, 10.009, 18.978], [4.599, 0.727, 20.968], [9.847, 4.861, 21.26], [8.099, 5.98, 20.964], [6.35, 1.05, 22.782], [8.15, 2.01, 17.05], [7.961, 8.682, 18.636], [4.599, 7.45, 22.355], [4.622, 7.005, 14.774], [1.091, 8.704, 20.772], [8.101, 3.454, 20.775], [9.781, 9.657, 19.114], [6.268, 7.468, 18.885], [6.213, 2.198, 18.759], [1.098, 0.731, 20.966], [2.846, 4.863, 21.262], [4.598, 5.977, 20.969], [1.253, 3.279, 18.654], [6.42, 4.708, 19.187], [6.35, 3.492, 22.73], [6.08, 8.366, 14.213], [8.101, 0.73, 20.963], [2.978, 9.291, 18.922], [8.06, 10.011, 17.107], [1.098, 3.452, 20.779], [2.845, 8.743, 22.723], [6.349, 6.302, 22.782], [8.101, 2.197, 22.357], [6.349, 4.864, 21.259], [6.441, 5.906, 17.53], [4.6, 8.702, 20.772], [3.747, 5.006, 14.832], [4.887, 7.25, 16.818], [6.467, 0.966, 17.234], [0.709, 6.992, 17.828], [2.871, 2.168, 18.348], [0.652, 3.997, 16.857], [8.1, 7.45, 22.355], [4.576, 6.985, 12.596], [9.845, 3.49, 22.733], [9.805, 0.65, 17.299], [4.983, 9.998, 14.553], [1.096, 7.451, 22.356], [2.814, 4.598, 19.176], [9.846, 6.298, 22.784], [9.849, 10.112, 21.257], [9.849, 1.046, 22.784], [1.096, 5.978, 20.968], [4.78, 8.744, 18.274], [8.341, 7.112, 17.465], [4.94, 4.484, 17.141], [9.849, 5.682, 17.222], [2.849, 3.492, 22.734], [1.098, 2.197, 22.361], [8.014, 4.611, 17.209], [10.312, 3.41, 15.044], [1.022, 3.492, 13.864], [8.764, 2.73, 14.146], [5.562, 1.49, 12.32], [3.876, 0.528, 13.114], [0.813, 9.901, 17.042], [6.81, 0.792, 13.979], [6.276, 5.43, 15.211], [9.751, 5.173, 15.245], [6.176, 8.105, 12.25], [5.17, 3.951, 15.133]]}, "structure_after_r2SCAN": {"cell_angstrom": [10.5, 10.5, 28.0], "elements": "O Si Si O O Si Si O O Si O O Si O O O O O Si O O O O O O O O O Si O O Si O O O Si Si O O O Si O O O Si O O Si O O Si Si Si O Si O O O O Si O O Si Si Si O Si Si O O O O Hf Hf O Hf Hf O O O Hf Hf O O O O O O O O O O Hf O O O Hf Hf Hf O O O O O O Hf O Hf O O O O O O O O O Hf Hf Hf O O O Hf O O O Hf O O Hf Hf Hf O O Hf O O Hf O O Hf O Hf O W O O Mg O O O O O Mg W", "tags": "100010111110100100110000101010101110111100001000010111000110101000100110121112112212122212122221121221112221121211222221211111121211212222111122111111111111", "positions_angstrom": [[10.289, 0.042, 10.065], [2.773, 7.508, 6.097], [5.548, 6.995, 6.901], [3.584, 1.217, 7.842], [3.004, 0.484, 10.36], [3.217, 6.475, 8.607], [10.393, 4.879, 10.557], [3.013, 2.545, 11.833], [5.065, 9.899, 9.283], [6.336, 9.612, 10.327], [8.2, 2.496, 9.292], [2.497, 7.604, 7.696], [2.718, 0.95, 11.907], [8.548, 8.969, 5.939], [0.393, 4.509, 6.676], [10.181, 8.814, 12.061], [6.854, 7.806, 7.413], [10.115, 5.268, 9.038], [4.171, 0.729, 9.264], [6.788, 8.102, 10.421], [9.142, 8.653, 8.509], [6.147, 5.694, 6.139], [2.276, 0.732, 5.71], [8.913, 0.657, 7.476], [1.206, 3.94, 10.496], [10.33, 0.14, 5.332], [1.237, 0.484, 12.261], [8.212, 4.478, 7.383], [10.33, 10.396, 11.708], [4.796, 1.503, 5.56], [9.113, 4.089, 11.165], [2.027, 4.667, 6.629], [3.138, 6.794, 10.149], [9.187, 0.612, 12.572], [5.124, 1.983, 9.891], [0.05, 9.358, 8.93], [5.258, 3.612, 9.526], [3.729, 8.747, 14.494], [5.956, 10.137, 11.847], [2.046, 7.73, 12.188], [6.69, 4.342, 6.84], [7.545, 0.778, 5.216], [4.416, 7.71, 5.945], [2.776, 3.269, 6.22], [8.125, 1.625, 13.229], [5.593, 3.934, 7.982], [2.401, 5.958, 5.661], [9.656, 5.201, 7.491], [9.346, 6.672, 6.88], [7.37, 2.212, 11.856], [8.824, 0.057, 5.944], [2.668, 3.951, 11.169], [0.652, 7.734, 11.35], [0.844, 8.23, 9.808], [1.202, 10.078, 6.037], [2.55, 5.073, 8.117], [4.798, 6.534, 8.261], [0.045, 6.238, 11.401], [3.872, 4.183, 10.066], [6.364, 1.635, 5.973], [6.511, 4.137, 10.418], [6.475, 1.238, 7.555], [7.847, 3.248, 10.681], [3.366, 1.736, 6.326], [7.773, 1.135, 8.538], [0.888, 9.844, 7.627], [3.211, 6.692, 11.748], [8.456, 7.984, 7.205], [6.737, 3.186, 5.728], [2.789, 5.195, 12.157], [7.484, 0.091, 9.705], [1.851, 8.677, 5.444], [4.801, 3.345, 18.13], [5.014, 2.313, 21.806], [10.245, 4.809, 18.533], [8.514, 3.402, 18.109], [1.507, 8.912, 17.983], [3.263, 1.164, 22.231], [0.39, 1.886, 15.24], [10.448, 2.169, 18.206], [3.261, 10.23, 20.703], [6.766, 10.228, 20.702], [5.373, 3.307, 13.259], [5.014, 3.566, 20.225], [5.448, 10.106, 16.166], [6.766, 8.856, 22.172], [10.264, 8.855, 22.183], [8.525, 8.818, 20.22], [5.39, 2.478, 15.845], [3.261, 6.417, 22.232], [6.737, 10.154, 18.455], [5.014, 0.841, 20.416], [10.261, 4.975, 20.708], [8.513, 6.093, 20.412], [6.765, 1.164, 22.23], [8.536, 2.136, 16.505], [8.375, 8.83, 18.089], [5.013, 7.563, 21.803], [4.647, 7.073, 14.637], [1.505, 8.817, 20.22], [8.516, 3.568, 20.223], [10.198, 9.796, 18.556], [6.718, 7.621, 18.396], [6.634, 2.303, 18.194], [1.513, 0.844, 20.414], [3.26, 4.976, 20.71], [5.012, 6.09, 20.417], [1.631, 3.428, 18.112], [6.901, 4.832, 18.664], [6.765, 3.605, 22.178], [6.232, 8.246, 14.029], [8.516, 0.844, 20.411], [3.354, 9.545, 18.47], [8.473, 10.126, 16.543], [1.512, 3.566, 20.227], [3.259, 8.856, 22.171], [6.763, 6.415, 22.23], [8.516, 2.311, 21.805], [6.763, 4.977, 20.707], [6.841, 6.053, 17.08], [5.014, 8.816, 20.22], [3.771, 5.089, 14.687], [5.08, 7.353, 16.574], [6.855, 1.064, 16.607], [1.132, 7.163, 17.254], [3.182, 2.246, 17.83], [0.975, 4.128, 16.29], [8.515, 7.563, 21.803], [4.622, 6.947, 12.446], [10.259, 3.603, 22.181], [10.198, 0.783, 16.757], [5.216, 9.967, 14.103], [1.51, 7.564, 21.804], [3.216, 4.677, 18.628], [10.26, 6.412, 22.232], [10.264, 10.225, 20.705], [10.263, 1.16, 22.232], [1.511, 6.092, 20.416], [5.162, 8.909, 17.891], [8.731, 7.244, 16.937], [5.268, 4.726, 16.787], [10.244, 5.855, 16.701], [3.263, 3.606, 22.182], [1.512, 2.31, 21.809], [8.396, 4.746, 16.652], [10.498, 3.568, 14.56], [1.005, 3.572, 13.198], [8.832, 2.931, 13.872], [5.394, 1.72, 12.053], [3.889, 0.601, 12.963], [1.235, 10.074, 16.49], [7.003, 0.936, 14.186], [6.39, 5.532, 14.741], [10.087, 5.378, 14.715], [6.415, 7.685, 12.188], [5.25, 4.09, 14.85]]}, "run_times": ["melt and quench of 2 cells with the learned potential PET-MAD, 64 runs (156 atoms): 2,168 to 6,032 s each on 4 vCPUs (AMD EPYC, Intel Xeon).", "r²SCAN relaxation, 128 runs (156 atoms): 76 to 901 s each on 16 vCPUs (AMD EPYC, Intel Xeon).", "HSE06 single point, 4 runs (156 atoms): 387 to 695 s each on 16 vCPUs (AMD EPYC)."]}